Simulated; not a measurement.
{"formula": "ScRhPt2", "space_group": "P4/mmm", "property": "relaxed structure and formation energy", "method": {"name": "r²SCAN", "program": "our DFT code", "known_error": "On alloys and other crystals with few anions or none in our tests, it missed measured formation enthalpies by 0.05 eV per atom and volumes by 1.5% on average. Its competing phases and elements may have used any of our builds. Put on one zero, their energies agreed within 0.13 meV per atom in nine of ten, but about one magnetic run in fifty ended in another state."}, "notes": ["A learned potential took the relaxation's first steps, and DFT finished it. No distortion of lower symmetry was looked for, except any that an order of spins or orbitals brings, so the crystal may be unstable against one.", "The values with spin–orbit coupling rest on a further run, with no atom moved. All the others leave it out. In our tests on six compounds, our DFT code and VASP differed by 0.01 eV per atom on average in the coupling's effect on the formation energy.", "The hull is built from a list of measured and predicted phases of these elements, in the same method. Most of those were relaxed by a learned potential and then loosely by DFT, which in a few left the potential's cell as it was.", "In our tests the cohesive energies of 22 transition metals missed by 0.4 eV per atom on average, and a compound carries its elements' errors in proportion.", "The states at the Fermi level are averaged over about 0.1 eV.", "The formation energy is relative to hcp Sc (ferromagnetic in r²SCAN, unlike the real metal; the moments lower that metal by about 40 meV per Sc atom), fcc Rh and fcc Pt.", "Our list of phases has no other structure of this formula, so none was compared."], "values": {"formation_energy_eV_per_atom": -0.982, "energy_above_hull_meV_per_atom": 0, "cohesive_energy_eV_per_atom": 6.19, "band_gap_eV": 0.0, "states_at_fermi_level_per_eV_per_atom": 0.77, "unenhanced_sommerfeld_coefficient_mJ_per_K2_per_mol_of_atoms": 1.82, "density_g_per_cm3": 14.51, "volume_Å3_per_atom": 15.39, "magnetic_order": "none", "formation_energy_with_spin_orbit_eV_per_atom": -0.966, "band_gap_with_spin_orbit_eV": 0.0, "states_at_fermi_level_with_spin_orbit_per_eV_per_atom": 0.76, "dimensions_of_bonding": 3, "is_polar": false, "nearest_neighbours_Å": {"Pt–Pt": 2.78, "Sc–Rh": 2.78}, "neighbours": {"Sc": "4 Rh at 2.78 Å and 8 Pt at 2.80 Å [cuboctahedron]", "Rh": "4 Sc at 2.78 Å and 8 Pt at 2.80 Å [cuboctahedron]", "Pt": "4 Pt at 2.78 Å, 4 Sc at 2.80 Å and 4 Rh at 2.80 Å [cuboctahedron]"}, "shortest_distances_of_other_pairs_Å": {"Sc–Sc": 3.92, "Rh–Rh": 3.92}, "lowest_mixture_of_other_formulas": [{"formula": "Sc2Rh3Pt3", "space_group": "Pmmm", "share_of_atoms": 0.5, "formation_energy_eV_per_atom": -0.906, "structure_is_from": "Alexandria"}, {"formula": "Sc2RhPt5", "space_group": "Pbam", "share_of_atoms": 0.5, "formation_energy_eV_per_atom": -1.049, "structure_is_from": "Alexandria"}], "energy_above_that_mixture_meV_per_atom": -4}, "structure": {"cell": {"a": 3.925, "c": 3.997}, "sites": [["Sc", "1a", 0, 0, 0], ["Rh", "1c", 0.5, 0.5, 0], ["Pt", "2e", 0, 0.5, 0.5]], "relaxed_in": "r²SCAN", "before_relaxation": {"source": "a calculated one from the Open Quantum Materials Database", "space_group": "P4/mmm", "cell": {"a": 3.949, "c": 4.006}, "sites": [["Sc", "1a", 0, 0, 0], ["Rh", "1c", 0.5, 0.5, 0], ["Pt", "2e", 0, 0.5, 0.5]]}}, "notes_on_the_results": {"notes": ["The relaxed crystal is itself among the listed phases, one from OQMD.", "No lower state came from starting with parallel or opposed spins."]}, "run_times": {"relaxation_and_ground_state": ["The learned potential PET-MAD, first guess at the structure, which DFT may not use (4 atoms): 12 s on 4 vCPUs (AMD EPYC).", "Our DFT code, r²SCAN single point, 17 runs: from 6 s (4 atoms, 500 k-points, light settings) to 19 s (8 atoms, 250 k-points, spin-polarised, light settings) on 4 vCPUs (AMD EPYC), summing to 3.0 min.", "Our DFT code, r²SCAN relaxation (4 atoms, 588 k-points, 4 steps): 11 s on 4 vCPUs (AMD EPYC).", "Our DFT code, r²SCAN relaxation (4 atoms, 3,380 k-points, 6 steps): 12 s on 16 vCPUs (AMD EPYC).", "Our DFT code, r²SCAN single point with band energies (4 atoms, 686 k-points, bands at 307 k-points): 12 s on 4 vCPUs (AMD EPYC).", "Our DFT code, r²SCAN single point with density of states (4 atoms, 2,662 k-points): 23 s on 4 vCPUs (AMD EPYC).", "Our DFT code, r²SCAN+SOC single point with density of states (4 atoms, 2,662 k-points): 23 s on 16 vCPUs (AMD EPYC).", "Together these used 25 vCPU-minutes."]}}